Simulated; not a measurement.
{"formula": "Zn5Se4S", "space_group": "R3m", "property": "point defect", "of": {"defect": "S on Zn's site", "site": ["Zn", "3a", 0, 0, 0.5988]}, "method": {"name": "DD-RSH-CAM supercell at one k-point, with the atoms held where r²SCAN left them after a search in PBEsol, and corrected for its size", "program": "VASP 6.6.1, with our DFT code for the band gap and the permittivities, and pydefect 0.10.1 for the correction", "known_error": "This sort of defect wasn't checked systematically, but donors' levels deeper than 0.1 eV were 0.4 eV from measured ones on average, and anion vacancies' 0.2 eV."}, "notes": ["Only the nearest neighbours are listed, so longer bonds may be left out.", "The remaining notes are on the crystal's structure and ground state.", "The gap in r²SCAN is typically 20 to 30% too narrow, by our tests."], "caution": "Some of these results are doubtful; see the notes after them.", "values": {"host_band_gap_eV": 3.08, "stable_charges": [2, 1, 0, -1, -2], "transition_levels": [{"charges": "+2/+1", "above_valence_band_eV": 0.19, "below_conduction_band_eV": 2.89}, {"charges": "+1/0", "above_valence_band_eV": 0.74, "below_conduction_band_eV": 2.33}, {"charges": "0/-1", "above_valence_band_eV": 2.07, "below_conduction_band_eV": 1.01}, {"charges": "-1/-2", "above_valence_band_eV": 2.14, "below_conduction_band_eV": 0.94}]}, "structure": {"cell": {"a": 3.967, "c": 48.6}, "sites": [["Zn", "3a", 0, 0, 0], ["Zn", "3a", 0, 0, 0.1978], ["Zn", "3a", 0, 0, 0.3956], ["Zn", "3a", 0, 0, 0.5988], ["Zn", "3a", 0, 0, 0.7968], ["Se", "3a", 0, 0, 0.1474], ["Se", "3a", 0, 0, 0.5484], ["Se", "3a", 0, 0, 0.7464], ["Se", "3a", 0, 0, 0.9495], ["S", "3a", 0, 0, 0.3476]], "relaxed_in": "r²SCAN", "starting_structure": "a calculated one from the Materials Project"}, "ground_state": {"method": "r²SCAN", "program": "our DFT code", "energy_above_hull_meV_per_atom": 8, "magnetic_order": "none"}, "repeats": [{"of": "the study of a defect in DD-RSH-CAM", "report": ["Our DFT code repeated one DD-RSH-CAM run for each charge that counts, on the structure that was picked from VASP's runs, with its own PAW files. Counting from the valence-band top, it has (+2/+1) at 0.28 eV; (+1/0) at 0.64 eV; (0/−2) at 2.14 eV, where VASP has (+2/+1) at 0.19 eV; (+1/0) at 0.74 eV; (0/−1) at 2.07 eV; (−1/−2) at 2.14 eV. VASP's values are in brackets. The gap, the step from the supercell's k-point to the true valence-band top and the permittivity weren't repeated. Our DFT code's orbitals weren't examined, so VASP's runs decide which states count."], "run_times": {"this_calculation": ["Our DFT code, DD-RSH-CAM single point, 6 runs (70 atoms, 1 k-point): from 9.8 min to 29 min (spin-polarised, charged cell) on 16 vCPUs (AMD EPYC), summing to 1.7 h.", "pydefect, finite-size charge corrections, 4 runs: 3 s each on 4 vCPUs (AMD EPYC), summing to 12 s.", "Our DFT code, r²SCAN single point with band energies (10 atoms, 100 k-points, bands at 26 k-points): 17 s on 4 vCPUs (AMD EPYC).", "Together these used 27 vCPU-hours."]}}], "notes_on_the_results": {"notes": ["Charges from +4 to −2 were calculated, in a supercell of 70 atoms whose images lie 10.5 Å apart. There, at one mean-value k-point, away from Γ, VASP relaxed 27 defect structures with PBEsol, and then, with r²SCAN, the best at each charge that the defect held. A relaxation stops, often at its first step in the second functional, once it is predicted to gain under 4 meV more in the first or 8 meV in the second, and that gain is counted. One that runs out of steps may have up to 50 meV left. The size correction (after Kumagai and Oba) uses a static permittivity of 9.3 to 9.4 by axis. Of three sites it is on the one that is lowest at a charge of +4, by 0.30 and 0.60 eV in PBEsol. Its other charges were started only there, and on another site its levels may differ. Of the five sites that Zn has, only three were calculated.", "VASP then ran DD-RSH-CAM on five of the defect's structures and on the perfect cell, with the atoms held. Those are the states that were stable in r²SCAN or might become so, and the hybrid hasn't tested any other charge. The valence-band top is the perfect cell's highest level, moved by r²SCAN's step from its k-point to the true top, and the gap of 3.1 eV is DD-RSH-CAM's by our DFT code. DD-RSH-CAM's share of exact exchange falls from 100% at short range to 16% at long range, which is the inverse of the crystal's electronic permittivity, and is half way between at 0.4 Å.", "As the Fermi level rises through the gap, the defect's charge goes from +2 to +1, then 0, then −1, then −2. (+2/+1) lies 0.19 eV above the valence-band top and 2.89 eV below the conduction-band bottom. (+1/0) lies 0.74 eV above the valence-band top and 2.33 eV below the conduction-band bottom. (0/−1) lies 2.07 eV above the valence-band top and 1.01 eV below the conduction-band bottom. (−1/−2) lies 2.14 eV above the valence-band top and 0.94 eV below the conduction-band bottom.", "Counting from the valence-band top, the study from r²SCAN's energies, in HSE06's gap of 2.5 eV, has (+2/+1) at 0.04 eV; (+1/0) at 0.43 eV; (0/−1) at 1.71 eV; (−1/−2) at 1.71 eV. That puts (+2/+1) 2.42 eV, (+1/0) 2.03 eV, (0/−1) 0.75 eV and (−1/−2) 0.74 eV below HSE06's conduction-band bottom.", "At a charge of +2, it has 4 Se at 2.38 to 2.59 Å, where Zn had 4 Se at 2.44 Å. At a charge of +1, with one unpaired electron and 78% of the atoms' spin on one Se and one S, it has 3 Se at 2.42 to 2.51 Å, where Zn had 4 Se at 2.44 Å (of which 1 Se is now 2.98 Å away), and lies 0.5 Å off the site. At a charge of 0, it has 3 Se at 2.43 to 2.50 Å, where Zn had 4 Se at 2.44 Å (of which 1 Se is now 3.32 Å away), and lies 0.9 Å off the site. At a charge of −1, with one unpaired electron and 52% of the atoms' spin on one S, it has 1 Se at 2.25 Å and 1 Zn at 2.50 Å, where Zn had 4 Se at 2.44 Å (of which 3 Se are now 2.86 to 3.38 Å away), and lies 1.3 Å off the site, and one Se atom has moved 0.8 Å away from the defect's site. At a charge of −2, it has 1 Se at 2.20 Å and 1 Zn at 2.28 Å, where Zn had 4 Se at 2.44 Å (of which 3 Se are now 3.03 to 3.59 Å away), and lies 1.7 Å off the site, and one Se atom has moved 1.1 Å away from the defect's site.", "That near the valence-band top, and at so high a charge, (+2/+1) may not lie in the gap at all, given the error of the correction for the cell's size.", "The charge −1 is stable by only 0.04 eV, which is within this method's error, so it may not be stable at all."]}, "run_times": {"this_property": ["Our DFT code, r²SCAN DFPT permittivity and Born charges with their ground state (10 atoms, 100 k-points, further k-points of its own for the field's response): 42 s on 16 vCPUs (AMD EPYC).", "Our DFT code, RPA@r²SCAN dielectric matrix at one q-point with its ground state (10 atoms, 4 k-points, 921 empty bands, 150 eV screening cutoff): 14 s on 16 vCPUs (AMD EPYC).", "Our DFT code, DD-RSH-CAM single point (10 atoms, 49 k-points): 46 s on 16 vCPUs (AMD EPYC).", "Our DFT code, r²SCAN single point (10 atoms, 49 k-points): 9 s on 4 vCPUs (AMD EPYC).", "Our DFT code, HSE06 single point (10 atoms, 49 k-points): 25 s on 16 vCPUs (AMD EPYC).", "Our DFT code, r²SCAN single point with band energies (10 atoms, 100 k-points, bands at 4 k-points): 13 s on 4 vCPUs (AMD EPYC).", "Our DFT code, r²SCAN DFPT Γ-point phonons, permittivity and Born charges with their ground state (10 atoms, 100 k-points, further k-points of its own for the field's response): 76 s on 16 vCPUs (AMD EPYC).", "pydefect, finite-size charge corrections, 29 runs: 2 to 4 s each on 4 vCPUs (AMD EPYC), summing to 70 s.", "Its runs, timed or not, include those on the perfect crystal, and the semilocal search for the defect's structures."]}}